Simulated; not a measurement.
{"formula": "Pt3Ag", "space_group": "Pm-3m", "property": "surface energy and work function", "of": {"face": "(1 1 1)", "termination": "Pt3Ag, with Pt3Ag at 2.29 Å beneath it as cut"}, "method": {"name": "r²SCAN on a slab", "program": "dft", "known_error": "In our r²SCAN tests, work functions were 0.2 eV too low on average and up to 0.7 (37 faces of 16 crystals), and five elements' mean surface energies within 21% of measurement; compounds' are untested."}, "notes": ["The surface stress is rough: in our test on one face of a metal, it went from 0.8 to 1.9 N/m with the mesh and the thickness.", "The cut breaks 22.0 Pt–Ag (2.81 Å) and 22.0 Pt–Pt (2.81 Å) bonds per nm², for the two new faces together.", "The slab is bare and stoichiometric. A learned potential (PET-OMat) chose its cut and starting positions, from which r²SCAN relaxed it. A reconstruction may have been missed, and no other thickness was tried.", "The values leave out spin–orbit coupling.", "The remaining notes are on the crystal's structure and ground state.", "A real form can lie above another if it is made at high pressure or temperature. DFT can also misrank two forms, as r²SCAN puts rutile above anatase, and hcp Co above bcc."], "caution": "The crystal's structure or ground state is in some doubt; see the notes after the results.", "values": {"surface_energy_J_per_m2": 1.44, "work_function_eV": 5.33, "tensile_surface_stress_averaged_over_directions_N_per_m": 3.8, "outer_atoms_move_out_from_slab_middle_A": {"Pt": -0.06, "Ag": 0.22}}, "structure": {"cell": {"a": 3.968}, "sites": [["Pt", "3c", 0, 0.5, 0.5], ["Ag", "1a", 0, 0, 0]], "relaxed_in": "r²SCAN", "starting_structure": "a calculated one from the Materials Project", "slab": {"atoms": 28, "thickness_A": 16.0, "surface_cell": {"a": 5.61, "b": 5.61, "gamma": 60.0}}}, "ground_state": {"method": "r²SCAN", "program": "dft", "energy_above_hull_meV_per_atom": 44, "magnetic_order": "none"}, "notes_on_the_results": {"notes": ["The remaining notes are on the crystal's structure and ground state.", "Another structure of this formula, one from Alexandria in space group R-3m, lies 16 meV per atom below the crystal."]}, "run_times": {"this_property": ["The learned potential PET-OMat, first guess at the structure, which DFT may not use (4 atoms): 8 s on 4 vCPUs (AMD EPYC).", "The learned potential PET-OMat, screening and relaxations of candidate slabs, 3 runs (at most 112 atoms): from 27 s (1 face) to 97 s (8 faces) on 16 vCPUs, summing to 2.5 min.", "r²SCAN relaxation in a fixed cell (28 atoms, 49 k-points, cell with vacuum, 4 steps): 8 s on one H100 GPU.", "r²SCAN relaxation in a fixed cell, 3 runs (cell with vacuum, 4 steps): from 58 s (16 atoms, 100 k-points) to 5.3 min (48 atoms, 35 k-points) on 16 vCPUs (AMD EPYC), summing to 9.4 min.", "r²SCAN single point, 6 runs: from 13 s (4 atoms, 3,332 k-points) to 2.6 min (8 atoms, 1,680 k-points) on 4 vCPUs, summing to 7.2 min.", "r²SCAN single point, 2 runs (cell with vacuum): 1.7 min (24 atoms, 140 k-points) and 2.7 min (48 atoms, 70 k-points) on 16 vCPUs.", "Together these used 4.8 vCPU-hours and 8 s of an H100.", "These runs were for 4 cuts of its faces together."]}}